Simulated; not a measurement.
{"formula": "Ni7Pd5", "space_group": "C2/m", "property": "plasma frequency and Fermi velocity", "method": {"name": "r²SCAN", "program": "The DFT code and BoltzTraP2 26.3.1", "known_error": "In our tests on 28 metals, its plasma frequencies missed the measured ones by 13% in the median and were mostly too high, most of all in the magnets Fe and FeSn, at 1.7 and 2.6 times the measured."}, "notes": ["BoltzTraP2 interpolated the bands from 1009 irreducible k-points. The sums over the Fermi surface are at 300 K, without spin–orbit coupling. The plasma frequency is Drude's, unscreened. All electrons are taken to have one mean free path λ, which isn't calculated. Correlations that make electrons heavier are left out.", "These are the figures of the magnetic order that is given, and can change much with that order.", "The remaining notes are on the crystal's structure and ground state.", "r²SCAN can give a metal moments that are too large, or that the real one lacks, and can choose the wrong order."], "values": {"plasma_frequency_eV": 5.26, "rms_fermi_velocity_1e5_m_per_s": 3.83, "resistivity_times_mean_free_path_1e-16_ohm_m2": 9.45, "lowest_plasma_frequency_eV": 4.46, "highest_plasma_frequency_eV": 6.19, "resistivity_times_mean_free_path_along_best_axis_1e-16_ohm_m2": 6.25, "resistivity_times_mean_free_path_along_worst_axis_1e-16_ohm_m2": 14.5, "spin_polarisation_of_current_percent": 55}, "structure": {"cell": {"a": 13.344, "b": 2.651, "c": 9.717, "beta": 117.99}, "sites": [["Ni", "2a", 0, 0, 0], ["Ni", "4i", 0.1296, 0, 0.7455], ["Ni", "4i", 0.1661, 0, 0.495], ["Ni", "4i", 0.4705, 0, 0.7446], ["Pd", "2d", 0, 0.5, 0.5], ["Pd", "4i", 0.1994, 0, 0.258], ["Pd", "4i", 0.3404, 0, 0.0082]], "relaxed_in": "r²SCAN", "starting_structure": "a calculated one from the Alexandria database"}, "ground_state": {"method": "r²SCAN", "program": "dft", "energy_above_hull_meV_per_atom": 68, "magnetic_order": "ferromagnetic"}, "notes_on_the_results": {"notes": ["The plasma frequency is 6.19 eV along b, 4.98 at 8° from a and 4.46 at 8° from the normal to the ab plane, with a root mean square of 5.26.", "The resistivity times λ is 6.25 × 10⁻¹⁶ Ω m² along b, 11.3 at 5° from a and 14.5 at 5° from the normal to the ab plane, with a harmonic mean of 9.45.", "The mean plasma frequency is 4.63 eV for the majority spin and 2.51 eV for the minority spin, which add in squares. In these sums the two spins have 0.13 and 0.78 states per eV and atom, with root-mean-square velocities of 8.86 and 1.97 × 10⁵ m/s. With one relaxation time, the current's spin polarisation is 55%, in favour of the majority spin."]}, "run_times": {"this_property": ["r²SCAN single point with band energies, 11 runs (12 atoms, 576 k-points, spin-polarised): from 50 s (bands at 253 k-points) to 2.0 min (bands at 252 k-points) on 16 vCPUs, summing to 13 min.", "BoltzTraP2, band interpolation and Boltzmann transport, 3 runs (12 atoms, 32 bands): from 33 s (1,009 irreducible k-points) to 43 s (137 irreducible k-points) on 4 vCPUs (AMD EPYC), summing to 1.9 min.", "Together these used 3.7 vCPU-hours."]}}